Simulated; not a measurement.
{"formula": "Li2CdGeS4", "space_group": "Pmn2_1", "property": "lattice thermal conductivity", "of": {"temperature_K": 600}, "method": {"name": "the phonons' Boltzmann equation with three-phonon, four-phonon and isotope scattering, and wave-like tunnelling between branches, on forces from r²SCAN", "program": "The DFT code, phono3py 4.13 and FourPhonon 1.3, with our own scripts for the force constants", "known_error": "In our test of r²SCAN near 300 K on 44 crystals that are bonded in three dimensions, it lay typically 13% above single crystals' measured values and 50% above polycrystals', and one in ten was off by a factor of 2."}, "notes": ["The conductivity is a mean over directions, for the perfect lattice as it is at 0 K, whether or not that survives to this temperature.", "The force constants were fitted to the forces in 86 randomly displaced supercells, with Born charges found by perturbation theory with r²SCAN.", "The strongest bonds set the cubic forces' share, which says little of a loosely held atom.", "The carriers' medians are weighted by the heat that each mode carries, and that of the free path needn't be the product of the other two. These medians follow whichever modes still carry the heat, so more scattering can raise them.", "Branches are counted from the lowest at each wavevector.", "The phonons' mesh has 441 wavevectors, and a listed mode's share of the heat is that of all its equivalent wavevectors together. The modes nearest Γ also stand for the longer waves that the mesh misses, so their shares, and those of the lowest frequencies, depend on the mesh. The four-phonon rates are sampled at random, so the lifetime and share of a mode that is scattered mostly that way can be far off.", "Tunnelling between branches is in the conductivity, and is left out of the shares of the heat and of the medians.", "An element's sites are numbered in the order in which the structure lists them.", "Wavevectors q are in the reciprocal axes of the conventional cell.", "The remaining notes are on the crystal's structure and ground state.", "The gap in r²SCAN is typically 20 to 30% too narrow, by our tests."], "structure": {"cell": {"a": 7.775, "b": 6.856, "c": 6.403}, "sites": [["Li", "4b", 0.2462, 0.1703, 0], ["Cd", "2a", 0, 0.3513, 0.4987], ["Ge", "2a", 0, 0.6738, 1.001], ["S", "2a", 0, 0.365, 0.8981], ["S", "2a", 0, 0.6926, 0.3473], ["S", "4b", 0.2289, 0.8319, 0.8797]], "relaxed_in": "r²SCAN", "starting_structure": "a measured one from the Crystallography Open Database"}, "values": {"conductivity_W_per_m_K": 2.2, "conductivity_by_axis_W_per_m_K": {"a": 2.8, "b": 1.6, "c": 2.3}, "isotopically_pure_conductivity_W_per_m_K": 2.2, "conductivity_in_100_nm_grains_W_per_m_K": 1.5, "conductivity_by_axis_within_one_100_nm_grain_W_per_m_K": {"a": 1.9, "b": 0.99, "c": 1.5}, "frequency_below_which_heat_is_carried_in_100_nm_grains_cm-1": {"50%": 41, "90%": 129}, "percent_of_heat_by_the_lowest_three_branches_in_100_nm_grains": 68, "lattice_thermal_diffusivity_mm2_per_s": 1.2, "isochoric_heat_capacity_MJ_per_m3_K": 1.87, "heat_carriers": {"median_free_path_nm": 47, "median_speed_km_per_s": 2.0, "median_lifetime_ps": 20, "percent_of_heat_capacity_that_carries_half_the_heat": 0.49}, "frequency_below_which_heat_is_carried_cm-1": {"50%": 33, "90%": 106}, "percent_of_heat_by_frequency_cm-1": {"0 to 20": 18, "20 to 40": 46, "40 to 60": 18, "60 to 80": 4, "80 to 100": 3, "100 to 120": 3, "120 to 140": 3, "140 to 160": 1, "over 160": 4}, "percent_of_heat_by_branch": {"1": 32, "2": 29, "3": 17, "4": 4, "5": 3, "6": 1, "7 to 48": 14}, "modes_that_carry_the_most_heat": [{"branch": 1, "at": "q = (0, 1/7, 0)", "equivalent_wavevectors": 2, "frequency_cm-1": 15, "speed_km_per_s": 2.1, "lifetime_ps": 120, "percent_of_heat": 3.0}, {"branch": 1, "at": "q = (1/7, 0, 1/9)", "equivalent_wavevectors": 4, "frequency_cm-1": 18, "speed_km_per_s": 2.2, "lifetime_ps": 73, "percent_of_heat": 2.8}, {"branch": 3, "at": "q = (1/7, 0, 0)", "equivalent_wavevectors": 2, "frequency_cm-1": 30, "speed_km_per_s": 4.8, "lifetime_ps": 26, "percent_of_heat": 2.8}, {"branch": 3, "at": "q = (0, 0, 1/9)", "equivalent_wavevectors": 2, "frequency_cm-1": 29, "speed_km_per_s": 4.8, "lifetime_ps": 27, "percent_of_heat": 2.7}, {"branch": 2, "at": "q = (0, 1/7, 1/9)", "equivalent_wavevectors": 4, "frequency_cm-1": 22, "speed_km_per_s": 2.6, "lifetime_ps": 42, "percent_of_heat": 2.6}, {"branch": 2, "at": "q = (1/7, 0, 0)", "equivalent_wavevectors": 2, "frequency_cm-1": 15, "speed_km_per_s": 2.4, "lifetime_ps": 92, "percent_of_heat": 2.5}, {"branch": 2, "at": "q = (1/7, 1/7, 1/9)", "equivalent_wavevectors": 8, "frequency_cm-1": 27, "speed_km_per_s": 2.3, "lifetime_ps": 29, "percent_of_heat": 2.4}, {"branch": 1, "at": "q = (1/7, 1/7, 1/9)", "equivalent_wavevectors": 8, "frequency_cm-1": 24, "speed_km_per_s": 2.1, "lifetime_ps": 34, "percent_of_heat": 2.4}], "heat_capacity_weighted_anharmonic_linewidth_percent_of_frequency": 3.9, "that_linewidth_without_four_phonon_scattering_percent": 2.0, "cubic_forces_at_classical_thermal_displacements_percent_of_harmonic": 30, "four_phonon_percent_of_heat_carrying_phonons_scattering": 19, "tunnelling_percent_of_conductivity": 8}, "ground_state": {"method": "r²SCAN", "program": "dft", "energy_above_hull_meV_per_atom": 0, "magnetic_order": "none"}, "notes_on_the_results": {"notes": ["The conductivity would be 24% higher without four-phonon scattering, and unchanged in the relaxation-time approximation.", "Our own correction for the longest sound waves, which phono3py's mesh samples poorly, gives 16% of the conductivity.", "The grains' walls are taken to scatter every phonon. The conductivity in grains includes 0.19 W/(m K) of tunnelling, which was calculated again with the walls' scattering added to the modes' widths. The values by axis within one grain include tunnelling.", "Tunnelling isn't calculated again for the mean values without four-phonon scattering and with one isotope of each element, but is held at 0.19 W/(m K).", "By the fitted force constants, the lowest optical mode at Γ is 49 cm⁻¹, moving the atoms mostly along a, with 68% of its kinetic energy on Cd, 19% on S (19% on S3) and 13% on Ge; and the lowest mode of the waves that double the cell, at q = (0, 1/2, 0), is 34 cm⁻¹, moving the atoms mostly along a, with 52% of its kinetic energy on Cd, 27% on S (19% on S3) and 20% on Ge. Under 40 cm⁻¹ the fit can be off by tens of cm⁻¹, and can hide a weak instability. A mode can be low because its atoms are heavy, so these shares needn't show which atom is held most loosely.", "A separate calculation of its harmonic spectrum, by frozen waves, found no imaginary mode at its own wavevectors."]}, "run_times": {"this_property": ["Drawing of randomly displaced supercells: 2 s on 4 vCPUs (AMD EPYC).", "r²SCAN single point, 37 runs: from 14 s (64 atoms, 4 k-points) to 2.4 min (64 atoms, 2×2×2 k-mesh) on 4 vCPUs, summing to 27 min.", "r²SCAN single point, 51 runs: from 5 s (64 atoms, 4 k-points) to 25 s (80 atoms, 2×2×2 k-mesh) on 16 vCPUs, summing to 11 min.", "r²SCAN single point, 2 runs (80 atoms, 9 k-points): 3 s each on one H100 GPU.", "r²SCAN DFPT permittivity and Born charges with their ground state (16 atoms, 48 k-points, further k-points of its own for the field's response): 57 s on 16 vCPUs (Intel Xeon).", "phono3py and FourPhonon, phonon Boltzmann transport with three-phonon scattering and randomly sampled four-phonon processes, after a fit of force constants to given forces (16 atoms, 441 three-phonon q-points): 3.6 min on 16 vCPUs (AMD EPYC).", "Together these used 5.8 vCPU-hours and 7 s of an H100."]}}